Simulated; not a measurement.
{"formula": "Ca2Pt4AlGe3", "space_group": "P-4m2", "property": "Bader charges", "method": {"name": "r²SCAN, with Bader's analysis of the density", "program": "our DFT code", "known_error": "In our tests on over 100 crystals, our DFT code's and VASP's mean charges of an element differed by 0.01 e in the median, and by about 0.3 e at most, in perchlorates, where our DFT code's match a calculation with all the electrons."}, "notes": ["Sites are numbered by element in the order of the structure's list, and are given only where an element's atoms differ by 0.05 e or more.", "A Bader charge is not an oxidation state: in a salt it's usually smaller, and in an alloy it also counts how the atoms share the space.", "Our own script averages the atoms' charges, and gives any maximum of the density on a bond between two like atoms of a non-metal or metalloid to those atoms.", "Electrons between the atoms, as in an electride, count as an atom's unless the density has a maximum there.", "The values leave out spin–orbit coupling."], "values": {"mean_charges_e": {"Ca": 1.45, "Pt": -1.42, "Al": 1.93, "Ge": 0.28}, "charges_of_unlike_sites_e": {"Pt1": -0.81, "Pt2": -0.81, "Pt3": -2.02, "Ge1": 0.24, "Ge2": 0.3}, "mean_basin_volumes_Å3": {"Ca": 13.3, "Pt": 25.7, "Al": 7.0, "Ge": 16.3}}, "structure": {"cell": {"a": 4.192, "c": 10.55}, "sites": [["Ca", "2g", 0, 0.5, 0.2493], ["Pt", "1a", 0, 0, 0], ["Pt", "1b", 0.5, 0.5, 0], ["Pt", "2g", 0, 0.5, 0.6335], ["Al", "1c", 0.5, 0.5, 0.5], ["Ge", "1d", 0, 0, 0.5], ["Ge", "2g", 0, 0.5, 0.8657]], "relaxed_in": "r²SCAN", "starting_structure": "a calculated one from the Alexandria database"}, "ground_state": {"method": "r²SCAN", "program": "our DFT code", "energy_above_hull_meV_per_atom": 21, "magnetic_order": "none"}, "run_times": {"this_property": ["Our DFT code, r²SCAN single point with Bader charges (10 atoms, 486 k-points): 37 s on 4 vCPUs (AMD EPYC)."]}}